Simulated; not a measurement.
{"formula": "Rb2PtH6", "space_group": "Fm-3m", "property": "elastic stiffness", "method": {"name": "r²SCAN, from the stresses under strains of about 1% with the atoms relaxed, at 0 K", "program": "dft", "known_error": "In our tests of r²SCAN on semiconductors and insulators without moments, the bulk modulus was typically 6% from the measured one (167 crystals), and the shear modulus 4%, mostly too high (57)."}, "notes": ["The constants are the independent ones, in Voigt's notation.", "The first three moduli are a polycrystal's, as Hill's means of Reuss's and Voigt's bounds, and they give the sound speeds and the Debye temperature. The hydrostatic bulk modulus is a single crystal's, in the limit of zero pressure. The minimum conductivity is Cahill's estimate of what vibrations alone would carry in the same solid fully disordered, at high temperature, and isn't the crystal's.", "An elastically stable crystal can still have unstable vibrations.", "The values leave out spin–orbit coupling.", "The remaining notes are on the crystal's structure and ground state.", "The gap in r²SCAN is typically 20 to 30% too narrow, by our tests.", "With spin–orbit coupling a gap in r²SCAN is usually too narrow, so it needn't be nearer the real one than the gap without."], "structure": {"cell": {"a": 8.505}, "sites": [["Rb", "8c", 0.25, 0.25, 0.25], ["Pt", "4a", 0, 0, 0], ["H", "24e", 0.193, 0, 0]], "relaxed_in": "r²SCAN", "starting_structure": "a calculated one from the Materials Project"}, "values": {"bulk_modulus_GPa": 16.2, "shear_modulus_GPa": 7.7, "young_modulus_GPa": 19.8, "poisson_ratio": 0.3, "elastically_stable": true, "elastic_constants_GPa": {"C11": 25.9, "C12": 11.3, "C44": 7.9}, "density_g_per_cm3": 4.02, "hydrostatic_bulk_modulus_GPa": 16.2, "bulk_modulus_bounds_GPa": [16.2, 16.2], "shear_modulus_bounds_GPa": [7.6, 7.7], "universal_anisotropy_index": 0.01, "bulk_over_shear_modulus": 2.11, "young_moduli_along_x_y_z_GPa": [19.0, 19.0, 19.0], "linear_compressibilities_along_x_y_z_per_TPa": [20.6, 20.6, 20.6], "longitudinal_sound_speed_km_per_s": 2.56, "transverse_sound_speed_km_per_s": 1.38, "mean_sound_speed_km_per_s": 1.54, "debye_temperature_K": 178, "minimum_lattice_thermal_conductivity_W_per_m_K": 0.45}, "ground_state": {"method": "r²SCAN", "program": "dft", "energy_above_hull_meV_per_atom": 0, "magnetic_order": "none"}, "run_times": {"this_property": ["r²SCAN relaxation in a fixed cell for the elastic constants, 3 runs (9 atoms, 5×5×5 k-mesh): from 6 s (1 step) to 13 s (4 steps) on 4 vCPUs (AMD EPYC), summing to 30 s."]}}